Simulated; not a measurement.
{"formula": "Mg4Pt15Sn", "space_group": "P4/mmm", "property": "electric field gradients and quadrupole couplings", "method": {"name": "r²SCAN", "program": "dft", "known_error": "These runs use's own PAW data, which differ from the ground state's."}, "notes": ["The gradients are for atoms at rest. Vzz is the tensor's principal value of largest size. A coupling is the size of eQVzz/h, for the isotope's tabulated quadrupole moment Q (Stone, IAEA, INDC(NDS)-0833, 2021). A site's number counts its element's sites in the structure's order.", "Spin–orbit coupling is left out, which can move the gradients at and beside Pt and Sn. In our tests it moved some heavy elements' by next to nothing, and Bi's in Bi₂Se₃ by over half."], "caution": "Some of these results are doubtful; see the notes after them.", "structure": {"cell": {"a": 3.945, "c": 19.762}, "sites": [["Mg", "2g", 0, 0, 0.2037], ["Mg", "2g", 0, 0, 0.4009], ["Pt", "1c", 0.5, 0.5, 0], ["Pt", "2e", 0, 0.5, 0.5], ["Pt", "2h", 0.5, 0.5, 0.2032], ["Pt", "2h", 0.5, 0.5, 0.401], ["Pt", "4i", 0, 0.5, 0.1047], ["Pt", "4i", 0, 0.5, 0.3022], ["Sn", "1a", 0, 0, 0]], "relaxed_in": "r²SCAN", "starting_structure": "a guess, made by putting other elements into another crystal's structure, and relaxing or resizing it with learned potentials"}, "values": {"sites": {"Mg1": {"Vzz_1e21_V_per_m2": -0.03}, "Mg2": {"Vzz_1e21_V_per_m2": 0.0}, "Pt1": {"Vzz_1e21_V_per_m2": -13.3, "asymmetry": 0.0, "Vzz_axis": "along c"}, "Pt2": {"Vzz_1e21_V_per_m2": -7.39, "asymmetry": 0.27, "Vzz_axis": "at right angles to c"}, "Pt3": {"Vzz_1e21_V_per_m2": -6.51, "asymmetry": 0.0, "Vzz_axis": "along c"}, "Pt4": {"Vzz_1e21_V_per_m2": -6.73, "asymmetry": 0.0, "Vzz_axis": "along c"}, "Pt5": {"Vzz_1e21_V_per_m2": -10.2, "asymmetry": 0.34, "Vzz_axis": "at right angles to c"}, "Pt6": {"Vzz_1e21_V_per_m2": -6.66, "asymmetry": 0.25, "Vzz_axis": "at right angles to c"}, "Sn": {"Vzz_1e21_V_per_m2": 2.53, "asymmetry": 0.0}}}, "ground_state": {"method": "r²SCAN", "program": "dft", "energy_above_hull_meV_per_atom": 2, "magnetic_order": "none"}, "notes_on_the_results": {"notes": ["By Löwdin's projections in the DFT code, Pt1's d orbitals hold 9.07 electrons, and dxy + dx²−y² − (dxz + dyz)/2 − dz² is +0.01, with z along the axis of Vzz; Pt2's d orbitals hold 9.09 electrons, and dxy + dx²−y² − (dxz + dyz)/2 − dz² is +0.14, with z along the axis of Vzz; Pt5's d orbitals hold 9.07 electrons, and dxy + dx²−y² − (dxz + dyz)/2 − dz² is +0.10, with z along the axis of Vzz. These counts move charge from anions to cations, so they compare only between sites with like neighbours, and to about 0.03 electron. A positive imbalance makes Vzz more positive, but uneven p orbitals, which aren't counted, often outweigh it.", "At Mg2, Vzz is under 0.005 in size, and is counted as zero.", "The gradient at Pt1, Pt2, Pt3, Pt4, Pt5 and Pt6 is what is left of large parts that cancel.", "At Mg1 and Sn, a coarser mesh of k-points may change the gradient by up to a quarter, or by 0.04 × 10²¹ V/m² where it is small.", "We haven't compared a gradient at Pt1, Pt2, Pt3, Pt4, Pt5 and Pt6 with measurement, so the known error doesn't cover it.", "At Mg1 the asymmetry comes out as 0.00, and 25Mg's coupling and highest NQR line as 0.158 and 0.047 MHz. Only Vzz is given as a value, and it shows only that the gradient is near zero, since in a metal so small a one may be mostly the k-mesh's noise."]}, "run_times": {"this_property": ["r²SCAN single point with electric field gradients (20 atoms, 676 k-points): 2.0 min on 4 vCPUs (Intel Xeon).", "r²SCAN single point with electric field gradients on a coarser k-mesh as a check (20 atoms, 324 k-points): 2.4 min on 4 vCPUs (Intel Xeon).", "r²SCAN single point (20 atoms, 864 k-points): 74 s on 16 vCPUs (Intel Xeon).", "Together these used 37 vCPU-minutes."]}}